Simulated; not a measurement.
{"formula": "Ca12Al14O33", "space_group": "I-4", "property": "relaxed structure and ground state", "method": {"name": "vdW-DF3-opt2", "program": "VASP 6.6.1", "in_general": "The crystal is relaxed with density functional theory in VASP, a plane-wave PAW code, using vdW-DF3-opt2, a nonlocal van der Waals functional, with spin. DFT starts from a learned potential's guess (PET-MAD or PET-OMat) where that lies near the starting structure, and from the starting structure too where the guess goes far. A few collinear magnetic orders are tried wherever a moment survives, and the relaxation keeps the starting symmetry unless such an order lowers it. All this is at 0 K, for perfectly ordered crystals, without zero-point energy, spin–orbit coupling or a Hubbard U. VASP gives the energies, forces and stresses, and our own optimiser moves the atoms and the cell, with the stress corrected for the finite cutoff.", "caveats": ["The real crystal has an extra oxide ion in a sixth of its cages, at random. This is an ordered model of it."]}, "values": {"volume_Å3_per_atom": 14.61, "density_g_per_cm3": 2.67, "formation_energy_eV_per_atom": -3.235, "band_gap_eV": 1.72, "least_direct_gap_eV": 1.72, "magnetic_order": "none"}, "structure": {"cell": {"a": 12.024, "c": 11.922}, "sites": [["Ca", "4e", 0, 0, 0.3215], ["Ca", "4f", 0, 0.5, 0.5143], ["Ca", "8g", 0.1116, 0.2471, 0.1227], ["Ca", "8g", 0.1351, 0.754, 0.6233], ["Al", "2a", 0, 0, 0], ["Al", "2c", 0, 0.5, 0.25], ["Al", "8g", 0.0165, 0.7692, 0.8568], ["Al", "8g", 0.018, 0.7305, 0.3925], ["Al", "8g", 0.1259, 0.2504, 0.6258], ["O", "2b", 0, 0, 0.5], ["O", "8g", 0.035, 0.1903, 0.723], ["O", "8g", 0.0368, 0.3091, 0.5255], ["O", "8g", 0.0592, 0.5968, 0.3415], ["O", "8g", 0.0612, 0.8932, 0.9212], ["O", "8g", 0.0678, 0.3186, 0.9367], ["O", "8g", 0.0696, 0.1933, 0.3065], ["O", "8g", 0.1476, 0.7115, 0.8144], ["O", "8g", 0.1539, 0.7793, 0.4286]], "relaxed_in": "vdW-DF3-opt2", "starting_structure": "a calculated one from the Alexandria database", "before_relaxation": {"space_group": "I-4", "cell": {"a": 12.117, "c": 12.015}, "sites": [["Ca", "4e", 0, 0, 0.3227], ["Ca", "4f", 0, 0.5, 0.5141], ["Ca", "8g", 0.1116, 0.2468, 0.1232], ["Ca", "8g", 0.1354, 0.7535, 0.6234], ["Al", "2a", 0, 0, 0], ["Al", "2c", 0, 0.5, 0.25], ["Al", "8g", 0.0167, 0.7694, 0.857], ["Al", "8g", 0.0179, 0.7304, 0.3927], ["Al", "8g", 0.1258, 0.2504, 0.6257], ["O", "2b", 0, 0, 0.5], ["O", "8g", 0.0352, 0.1921, 0.7234], ["O", "8g", 0.037, 0.3082, 0.5253], ["O", "8g", 0.0578, 0.5972, 0.3412], ["O", "8g", 0.0599, 0.8933, 0.9209], ["O", "8g", 0.0672, 0.3179, 0.9366], ["O", "8g", 0.0697, 0.1941, 0.3074], ["O", "8g", 0.1475, 0.7116, 0.8161], ["O", "8g", 0.1533, 0.7797, 0.4272]]}}, "notes_on_the_results": {"notes": ["Relaxed Ca₁₂Al₁₄O₃₃: space group I-4, 59 atoms in the primitive cell, 14.61 Å³ per atom, 2.67 g/cm³", "Neighbours: Ca1 has 5 O (1 at 2.13, 2 at 2.39 and 2 at 2.48 Å) [distorted CaO₅ square pyramid; 2 more O at 3.25 Å]. Ca2, Ca3 and Ca4 have 6 O at 2.30 to 2.55 Å [distorted CaO₆ trigonal prism]. Al1, Al2, Al3 and Al5 have 4 O at 1.75 to 1.79 Å [AlO₄ tetrahedron, angles 99 to 117°]. Al4 has 4 O (1 at 1.73, 1 at 1.78 and 2 at 1.79 Å) [AlO₄ tetrahedron, angles 97 to 122°]. O1 has 2 Ca at 2.13 Å (180° apart). O2, O3, O4, O8 and O9 have 2 Al at 1.75 to 1.79 Å (134 to 137° apart) and 2 Ca at 2.34 to 2.55 Å. O5 has 2 Al at 1.75 and 1.76 Å (137° apart) and 1 Ca at 2.30 Å. O6 and O7 have 1 Al at 1.73 to 1.75 Å and 3 Ca at 2.34 to 2.48 Å. The shortest Ca–Al distance is 3.10 Å, Al–Al 3.25 Å and Ca–Ca 3.44 Å.", "Formation energy: −3.235 eV per atom, from fcc Ca (space group Fm-3m), fcc Al (space group Fm-3m) and O₂ molecules.", "Magnetism: no moments survive from a start with parallel spins.", "Band gap (vdW-DF3-opt2): 1.72 eV, direct, at Γ."]}, "run_times": {"this_calculation": ["The learned potential PET-MAD, first guess at the structure, which DFT may not use (59 atoms): 22 s on 4 vCPUs (AMD EPYC).", "VASP, vdW-DF3-opt2 single point, 2 runs (59 atoms): 5.8 min (3×3×3 k-mesh) and 6.4 min (2×2×2 k-mesh, spin-polarised, light settings) on 32 vCPUs (AMD EPYC).", "The learned potential PET-OMat, finite-difference Hessian to precondition DFT's relaxation (59 atoms): 24 s on 4 vCPUs (AMD EPYC).", "VASP, vdW-DF3-opt2 relaxation (59 atoms, 2×2×2 k-mesh, 4 steps): 12 min on 32 vCPUs (AMD EPYC).", "VASP, vdW-DF3-opt2 single point with band energies (59 atoms, 16 k-points, bands at 17 k-points): 12 min on 32 vCPUs (AMD EPYC).", "Together these used 19 vCPU-hours."]}}